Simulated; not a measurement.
{"formula": "La2SeSF2", "space_group": "P4mm", "property": "infrared spectrum", "method": {"name": "r²SCAN, from the harmonic vibrations at Γ and the Born charges", "program": "dft", "known_error": "In our tests of r²SCAN on 200 measured infrared and Raman lines of 41 crystals, half of the frequencies were within 1.6% and nine in ten within 7%, soft ones worst, but no intensity was compared with a measurement."}, "notes": ["By symmetry, the optical modes are B1, seen in Raman spectra alone; and 4A1 + 5E, seen in both Raman and infrared spectra.", "Only a few kinds of bond are examined in naming a mode's motion, so it may also stretch others.", "The lines are at their harmonic, transverse frequencies. Stability away from Γ wasn't calculated. Intensities are areas, averaged over directions and for a mole of the formula as it's written. A relative one has the largest as 100, and is null where symmetry forbids the line. Brackets give the direction of the field that is absorbed. Only the main shares of the kinetic energy are given.", "The remaining notes are on the crystal's structure and ground state.", "The gap in r²SCAN is typically 20 to 30% too narrow, by our tests."], "structure": {"cell": {"a": 4.106, "c": 7.08}, "sites": [["La", "1a", 0, 0, 0], ["La", "1b", 0.5, 0.5, 0.4475], ["Se", "1a", 0, 0, 0.5746], ["S", "1b", 0.5, 0.5, 0.8783], ["F", "2c", 0.5, 0, 0.2232]], "relaxed_in": "r²SCAN", "starting_structure": "a calculated one from the Open Quantum Materials Database"}, "values": {"infrared_active_lines": 9, "strongest_line_cm-1": 184, "its_intensity_km_per_mol": 881, "total_intensity_km_per_mol": 2602, "highest_polar_longitudinal_frequency_cm-1": 387, "lines": [{"frequency_cm-1": 84, "symmetry": "E (⊥ c)", "relative_intensity": 2, "raman_active": true, "kinetic_energy": "La 86%"}, {"frequency_cm-1": 142, "symmetry": "A1 (∥ c)", "relative_intensity": 36, "raman_active": true, "kinetic_energy": "La 60%, Se 25%"}, {"frequency_cm-1": 156, "symmetry": "E (⊥ c)", "relative_intensity": 71, "raman_active": true, "kinetic_energy": "Se 61%, La 34%"}, {"frequency_cm-1": 160, "symmetry": "A1 (∥ c)", "relative_intensity": 15, "raman_active": true, "kinetic_energy": "La 66%, Se 32%"}, {"frequency_cm-1": 184, "symmetry": "E (⊥ c)", "relative_intensity": 100, "raman_active": true, "kinetic_energy": "S 58%, F 23%"}, {"frequency_cm-1": 200, "symmetry": "E (⊥ c)", "relative_intensity": 14, "raman_active": true, "kinetic_energy": "F 70%, S 26%", "motion": "stretches La–F"}, {"frequency_cm-1": 202, "symmetry": "A1 (∥ c)", "relative_intensity": 25, "raman_active": true, "kinetic_energy": "S 60%, Se 21%"}, {"frequency_cm-1": 244, "symmetry": "B1", "relative_intensity": null, "raman_active": true, "kinetic_energy": "F 100%", "motion": "stretches La–F"}, {"frequency_cm-1": 265, "symmetry": "E (⊥ c)", "relative_intensity": 0, "raman_active": true, "kinetic_energy": "F 97%", "motion": "stretches La–F"}, {"frequency_cm-1": 318, "symmetry": "A1 (∥ c)", "relative_intensity": 31, "raman_active": true, "kinetic_energy": "F 75%, S 21%", "motion": "stretches La–F"}]}, "ground_state": {"method": "r²SCAN", "program": "dft", "energy_above_hull_meV_per_atom": 14, "magnetic_order": "none"}, "notes_on_the_results": {"notes": ["The Born charges, as means over directions and each element's atoms, are 4.21 for La, −2.35 for Se, −2.50 for S and −1.79 for F. A line's dipole needn't follow from the mean Born charges, since their principal values run from −2.73 to −1.58 for Se, from −2.88 to −1.74 for S and from −2.40 to −1.47 for F."]}, "run_times": {"this_property": ["r²SCAN DFPT Γ-point phonons, permittivity and Born charges with their ground state (6 atoms, 128 k-points, further k-points of its own for the field's response): 58 s on 4 vCPUs (AMD EPYC)."]}}